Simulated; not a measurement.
{"formula": "Ba3CoO4", "space_group": "C2/c", "property": "electric field gradients and quadrupole couplings", "method": {"name": "r²SCAN+U (U = 2.3 eV on Co)", "program": "dft", "known_error": "In our tests on 74 crystals, none a known magnet or with a U, 83 quadrupole couplings lay typically 10% from the measured ones, but small ones can be far off, and in four salts with nearly degenerate d orbitals Fe's Mössbauer splittings were mostly 1.6 to 3 times too large."}, "notes": ["The gradients are for atoms at rest. Vzz is the tensor's principal value of largest size. A coupling is the size of eQVzz/h, for the isotope's tabulated quadrupole moment Q (Stone, IAEA, INDC(NDS)-0833, 2021). A site's number counts its element's sites in the structure's order.", "The gradients are those of the magnetic state, whose order, uneven filling of the orbitals or slight distortion can give a site a gradient or an asymmetry that the structure's symmetry forbids. Where it makes a site's atoms differ, the largest is given. An NQR line leaves out the hyperfine field of that order, which would split it.", "The remaining notes are on the crystal's structure and ground state.", "In our tests on oxides, the gap in r²SCAN with a U missed measured ones by 0.5 eV on average, and was about as often too wide as too narrow.", "r²SCAN+U can choose the wrong magnetic order, or give one to a crystal that really has none.", "With a U, an order of the d orbitals can distort a crystal far more than it really does."], "caution": "Some of these results are doubtful; see the notes after them.", "values": {"sites": {"Ba1": {"Vzz_1e21_V_per_m2": -10.2, "asymmetry": 0.65, "isotope": "137Ba", "quadrupole_coupling_size_MHz": 58.1, "highest_NQR_line_MHz": 31.0}, "Ba2": {"Vzz_1e21_V_per_m2": 10.2, "asymmetry": 0.98, "isotope": "137Ba", "quadrupole_coupling_size_MHz": 58.4, "highest_NQR_line_MHz": 33.5}, "Co": {"Vzz_1e21_V_per_m2": 6.26, "asymmetry": 0.19, "Vzz_axis": "at 27° to its shortest bond (to O)", "isotope": "59Co", "quadrupole_coupling_size_MHz": 63.5, "highest_NQR_line_MHz": 13.6}, "O1": {"Vzz_1e21_V_per_m2": 1.3, "asymmetry": 0.3, "isotope": "17O", "quadrupole_coupling_size_MHz": 0.806, "highest_NQR_line_MHz": 0.238}, "O2": {"Vzz_1e21_V_per_m2": 2.9, "asymmetry": 0.6, "isotope": "17O", "quadrupole_coupling_size_MHz": 1.79, "highest_NQR_line_MHz": 0.506}, "O3": {"Vzz_1e21_V_per_m2": 2.87, "asymmetry": 0.39, "isotope": "17O", "quadrupole_coupling_size_MHz": 1.77, "highest_NQR_line_MHz": 0.517}}}, "structure": {"cell": {"a": 11.942, "b": 7.858, "c": 7.214, "beta": 118.21}, "sites": [["Ba", "4e", 0, 0.6681, 0.25], ["Ba", "8f", 0.2055, 0.0378, 0.6635], ["Co", "4e", 0, 0.2578, 0.25], ["O", "4c", 0.25, 0.25, 0], ["O", "4e", 0, 0.0153, 0.25], ["O", "8f", 0.1181, 0.3615, 0.4889]], "relaxed_in": "r²SCAN+U (U = 2.3 eV on Co)", "starting_structure": "a guess, made by putting other elements into another crystal's structure, and relaxing or resizing it with learned potentials"}, "ground_state": {"method": "r²SCAN+U", "program": "dft", "energy_above_hull_meV_per_atom": 17, "magnetic_order": "ferromagnetic", "kind_of_order_is_decided_in_this_method": false}, "notes_on_the_results": {"notes": ["By Löwdin's projections, Co's d orbitals hold 7.28 electrons, and dxy + dx²−y² − (dxz + dyz)/2 − dz² is +0.67, with z along the axis of Vzz. These counts move charge from anions to cations, so they compare only between sites with like neighbours, and to about 0.03 electron. A positive imbalance makes Vzz more positive, but uneven p orbitals, which aren't counted, often outweigh it.", "Where the asymmetry is near 1, Vzz's sign and axis say little.", "The remaining notes are on the crystal's structure and ground state.", "The crystal's relaxation began in space group R-3c with 16 atoms in the primitive cell, and didn't keep that symmetry.", "The magnetic order is undecided, since the lowest states are too close to rank with confidence.", "The gap depends on the order: in r²SCAN+U and on the same k-points, another state, with opposed spins and no net moment, has a gap that is 0.09 eV wider.", "The electrons with a U may settle in several states, and this is the lowest that a search found in this cell."]}, "run_times": {"this_property": ["r²SCAN+U single point with electric field gradients (16 atoms, 144 k-points, spin-polarised): 38 s on 16 vCPUs (AMD EPYC).", "r²SCAN+U single point (16 atoms, 144 k-points, spin-polarised): 33 s on 16 vCPUs (AMD EPYC).", "Together these used 19 vCPU-minutes."]}}